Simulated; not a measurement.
{"formula": "Cu2Au5Ga2", "space_group": "C2/m", "property": "relaxed structure and formation energy", "method": {"name": "r²SCAN", "program": "dft", "known_error": "On alloys and other crystals with few anions or none in our tests, it missed measured formation enthalpies by 0.05 eV per atom and volumes by 1.5% on average. Its competing phases and elements may have used any of our builds. Put on one zero, their energies agreed within 0.13 meV per atom in nine of ten, but about one magnetic run in fifty ended in another state."}, "notes": ["A learned potential took the relaxation's first steps, and DFT finished it. No distortion of lower symmetry was looked for, except any that an order of spins or orbitals brings, so the crystal may be unstable against one.", "The values with spin–orbit coupling rest on a further run, with no atom moved. All the others leave it out.", "The hull is built from a list of measured and predicted phases of these elements, in the same method. Most of those were relaxed by a learned potential and then loosely by DFT, which in a few left the potential's cell as it was.", "In our tests the cohesive energies of 22 transition metals missed by 0.4 eV per atom on average, and a compound carries its elements' errors in proportion.", "The states at the Fermi level are averaged over about 0.1 eV.", "A label such as Au1 counts that element's sites, in the structure's order.", "The formation energy is relative to fcc Cu, fcc Au and α-Ga.", "Our list of phases has no other structure of this formula, so none was compared."], "values": {"formation_energy_eV_per_atom": -0.085, "energy_above_hull_meV_per_atom": 43, "cohesive_energy_eV_per_atom": 3.48, "band_gap_eV": 0.0, "states_at_fermi_level_per_eV_per_atom": 0.26, "unenhanced_sommerfeld_coefficient_mJ_per_K2_per_mol_of_atoms": 0.62, "density_g_per_cm3": 14.19, "volume_Å3_per_atom": 16.27, "magnetic_order": "none", "formation_energy_with_spin_orbit_eV_per_atom": -0.091, "band_gap_with_spin_orbit_eV": 0.0, "states_at_fermi_level_with_spin_orbit_per_eV_per_atom": 0.27, "dimensions_of_bonding": 3, "is_polar": false, "nearest_neighbours_Å": {"Au–Ga": 2.62, "Cu–Au": 2.64}, "neighbours": {"Cu": "8 Au at 2.64 to 2.79 Å, 2 Ga at 2.91 Å and 2 Cu at 2.96 Å", "Au1": "2 Cu at 2.70 Å, 4 Ga at 2.70 Å and 6 Au (4 at 2.99 and 2 at 3.15 Å)", "Au2": "3 Ga (2 at 2.62 and 1 at 2.72 Å), 4 Cu (1 at 2.64, 1 at 2.73 and 2 at 2.74 Å) and 5 Au (2 at 2.89, 1 at 3.15 and 2 at 3.23 Å)", "Au3": "3 Ga (1 at 2.66, 1 at 2.71 and 1 at 2.72 Å), 3 Cu (1 at 2.69 and 2 at 2.79 Å) and 5 Au (2 at 2.89, 2 at 2.99 and 1 at 3.01 Å)", "Ga": "8 Au at 2.62 to 2.72 Å and 2 Cu at 2.91 Å"}, "shortest_distances_of_other_pairs_Å": {"Ga–Ga": 3.33}, "lowest_mixture_of_other_formulas": [{"formula": "Au3Ga2", "space_group": "Pnma", "share_of_atoms": 0.556, "formation_energy_eV_per_atom": -0.187, "structure_is_from": "Alexandria"}, {"formula": "CuAu", "space_group": "P4/mmm", "share_of_atoms": 0.444, "formation_energy_eV_per_atom": -0.055, "structure_is_from": "the Materials Project"}], "energy_above_that_mixture_meV_per_atom": 43}, "structure": {"cell": {"a": 14.151, "b": 4.26, "c": 5.354, "beta": 114.89}, "sites": [["Cu", "4i", 0.2038, 0, 0.1047], ["Au", "2a", 0, 0, 0], ["Au", "4i", 0.1848, 0, 0.5923], ["Au", "4i", 0.4083, 0, 0.2228], ["Ga", "4i", 0.3911, 0, 0.7094]], "relaxed_in": "r²SCAN", "before_relaxation": {"source": "a calculated one from the Alexandria database", "space_group": "C2/m", "cell": {"a": 14.177, "b": 4.26, "c": 5.477, "beta": 112.62}, "sites": [["Cu", "4i", 0.2038, 0, 0.0905], ["Au", "2a", 0, 0, 0], ["Au", "4i", 0.1889, 0, 0.5861], ["Au", "4i", 0.4093, 0, 0.2333], ["Ga", "4i", 0.3931, 0, 0.7188]]}}, "notes_on_the_results": {"notes": ["No lower state came from starting with parallel spins."]}, "run_times": {"relaxation_and_ground_state": ["The learned potential PET-MAD, first guess at the structure, which DFT may not use (9 atoms): 14 s on 4 vCPUs (AMD EPYC).", "r²SCAN single point, 2 runs (9 atoms): 22 s (243 k-points, light settings) and 24 s (72 k-points, spin-polarised) on 4 vCPUs (Intel Xeon).", "r²SCAN single point, 3 runs (9 atoms): from 12 s (243 k-points, spin-polarised, light settings) to 17 s (588 k-points) on 16 vCPUs (Intel Xeon), summing to 44 s.", "r²SCAN relaxation, 3 runs (9 atoms): from 8 s (288 k-points, 5 steps) to 43 s (588 k-points, 9 steps) on 16 vCPUs, summing to 75 s.", "r²SCAN single point with band energies (9 atoms, 320 k-points, bands at 433 k-points): 24 s on 16 vCPUs (Intel Xeon).", "r²SCAN single point with density of states (9 atoms, 144 k-points, 1,152-point k-mesh for the density of states): 25 s on 16 vCPUs (Intel Xeon).", "r²SCAN+SOC single point with density of states (9 atoms, 144 k-points, 1,152-point k-mesh for the density of states): 68 s on 16 vCPUs (Intel Xeon).", "Together these used 67 vCPU-minutes."]}}